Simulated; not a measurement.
{"formula": "SrBi2O4", "space_group": "R-3m", "property": "Seebeck coefficient against doping and temperature", "of": {"carriers": "holes"}, "method": {"name": "Boltzmann equation at a constant relaxation time, on r²SCAN's bands with spin–orbit coupling and without rVV10", "program": "The DFT code and BoltzTraP2 26.3.1", "known_error": "In our only tests with gaps over 1 eV in r²SCAN, on three oxides and TiCoSb, whose gaps reach 2.2 eV, it fell short of all 14 measured coefficients, typically by a third. Our checks add no k-points between the lines that a note describes, so a value can occasionally be off by several times what they show, above all where many bands cross near an edge, as in a supercell."}, "notes": ["Each mass is that of one parabolic band with as many holes and the same conductivity or Seebeck coefficient.", "While one sign of carrier conducts, the coefficient depends on how the relaxation time changes with energy, and not on its length. The second set of values has scattering in proportion to the density of states, which in doped crystals missed measurements by more, nearly always falling short, and sometimes had the wrong sign.", "Doping only moves the Fermi level in the static crystal's bands, which is crude at 10²¹ per cm³. Phonon drag and polarons are left out, and whether the crystal can be so doped or so heated isn't calculated.", "The remaining notes are on the crystal's structure and ground state.", "Without spin–orbit coupling, a wide gap in r²SCAN+rVV10 of an oxide of Bi is typically within about 10% of the measured edge of absorption."], "caution": "Some of these results are doubtful; see the notes after them.", "values": {"net_doping_per_cm3": [1e+18, 1e+19, 1e+20, 1e+21], "seebeck_coefficient_microvolt_per_K": {"300 K": [690, 492, 295, 109], "600 K": [755, 556, 358, 162], "900 K": [789, 591, 393, 195]}, "seebeck_coefficient_with_scattering_by_density_of_states_microvolt_per_K": {"300 K": [663, 465, 267, 89], "600 K": [726, 527, 329, 134], "900 K": [758, 560, 361, 163]}, "seebeck_coefficient_by_axis_microvolt_per_K": {"a": {"300 K": [690, 492, 295, 109], "600 K": [754, 556, 358, 161], "900 K": [788, 589, 391, 193]}, "c": {"300 K": [686, 487, 289, 97], "600 K": [894, 696, 502, 351], "900 K": [1001, 802, 604, 406]}}, "conductivity_over_relaxation_time_1e18_per_ohm_m_s": {"300 K": [0.015, 0.15, 1.5, 15], "600 K": [0.014, 0.14, 1.4, 13], "900 K": [0.012, 0.12, 1.2, 11]}, "conductivity_over_relaxation_time_by_axis_1e18_per_ohm_m_s": {"a": {"300 K": [0.022, 0.22, 2.2, 22], "600 K": [0.021, 0.21, 2.0, 20], "900 K": [0.018, 0.18, 1.8, 17]}, "c": {"300 K": [0.00011, 0.0011, 0.011, 0.1], "600 K": [0.00014, 0.0014, 0.014, 0.16], "900 K": [0.00029, 0.0029, 0.03, 0.35]}}, "fermi_level_below_the_valence_band_top_eV": {"300 K": [-0.15, -0.09, -0.03, 0.06], "600 K": [-0.34, -0.23, -0.1, 0.04], "900 K": [-0.56, -0.38, -0.2, 0.0]}, "conductivity_mass_in_electron_masses": {"300 K": [1.9, 1.9, 1.9, 1.9], "600 K": [2.0, 2.1, 2.1, 2.1], "900 K": [2.4, 2.4, 2.4, 2.5]}, "seebeck_mass_in_electron_masses": {"300 K": [4.6, 4.6, 4.5, 4.0], "600 K": [3.8, 3.8, 3.7, 3.4], "900 K": [3.3, 3.3, 3.3, 3.1]}, "highest_power_factor_over_relaxation_time_1e10_W_per_m_K2_s": {"300 K": 19, "600 K": 35, "900 K": 43}, "doping_at_that_power_factor_per_cm3": {"300 K": 5e+20, "600 K": 9e+20, "900 K": 1e+21}, "seebeck_coefficient_at_that_power_factor_microvolt_per_K": {"300 K": 156, "600 K": 175, "900 K": 195}, "gap_of_these_bands_eV": 2.56}, "structure": {"cell": {"a": 3.966, "c": 29.43}, "sites": [["Sr", "3a", 0, 0, 0], ["Bi", "6c", 0, 0, 0.2275], ["O", "6c", 0, 0, 0.1041], ["O", "6c", 0, 0, 0.2957]], "relaxed_in": "r²SCAN+rVV10", "starting_structure": "a calculated one from the Alexandria database"}, "ground_state": {"method": "r²SCAN+rVV10", "program": "dft", "energy_above_hull_meV_per_atom": 72, "magnetic_order": "none"}, "notes_on_the_results": {"notes": ["The bands have a gap of 2.56 eV, against a gap of 2.63 eV without spin–orbit coupling.", "Within 0.3 eV of their top, the valence bands have maxima at a point near k = (0.33, 0.33, 0) (2 valleys) and at a point near k = (0.33, 0.33, 0.5) (2 valleys, 0.04 eV lower). Here k is in the reciprocal axes of the conventional cell. Valleys with a barrier of under 15 meV between them count as one. Where two bands cross, the interpolation can make the crossing look like a valley.", "The sums count the calculated bands' states within 1.2 eV of the band edges, with BoltzTraP2's limit on the Fermi function's argument (fd._FD_XMAX) set to 60. For the second set, our script finds the mean squared velocity at each energy in bins of 0.005 meV, on up to eight randomly shifted k-meshes.", "BoltzTraP2 interpolated the bands from 700 k-points that symmetry leaves distinct, and misses further points near the edges by about 1 meV. The crystal's lattice planes lie up to 9.8 Å apart, so each k-point near a band edge was put on a line of 16 across the zone, at right angles to those planes. As a check, the sums were repeated with lines of half as many, and with a Fourier series that is smoother from one line to the next, each time with other random shifts. That changes the given tables of Seebeck coefficients and conductivities by 1% or less, with a coefficient's size taken as at least 86 μV/K and at most 500.", "The values without an axis are for grains of all orientations side by side. It can conduct under 5% as well along c as it does at best, so the coefficient there is of little use.", "The highest power factor is sought among the dopings of 10¹⁷ to 10²¹ per cm³ that give the coefficient the carriers' own sign, and leave the Fermi level within 0.5 eV of the gap. At 900 K it is still rising at one of those limits.", "The remaining notes are on the crystal's structure and ground state.", "The crystal lies 72 meV per atom above another structure of this formula, one from the Materials Project in space group C2/m."]}, "run_times": {"this_property": ["r²SCAN single point, 2 runs (7 atoms): 6 s (100 k-points) and 10 s (392 k-points) on 4 vCPUs (Intel Xeon).", "r²SCAN single point with band energies, 2 runs (7 atoms, 100 k-points): 8 s (bands at 25 k-points) and 10 s (bands at 60 k-points) on 4 vCPUs (Intel Xeon).", "r²SCAN+SOC single point with band energies, 2 runs (7 atoms, 100 k-points): 8 s (bands at 140 k-points) and 12 s (bands at 48 k-points) on 16 vCPUs.", "r²SCAN+SOC single point with band energies, 3 runs (7 atoms, 100 k-points, bands at 186 k-points): 44 s to 1.7 min each on 4 vCPUs (Intel Xeon), summing to 4.1 min.", "BoltzTraP2, band interpolation and Boltzmann transport, 3 runs (7 atoms, 6 bands): from 11 s to 16 s (both of those: 700 irreducible k-points) on 4 vCPUs (AMD EPYC), summing to 39 s.", "BoltzTraP2, band interpolation and search for valleys (7 atoms, 6 bands, 148 irreducible k-points): 3 s on 4 vCPUs (AMD EPYC).", "Together these used 27 vCPU-minutes."]}}